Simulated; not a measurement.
{"formula": "Y7PS5", "space_group": "C2/m", "property": "band gap", "method": {"name": "HSE06, without phonons or spin–orbit coupling", "program": "dft", "known_error": "In our tests HSE06 closed several narrow gaps, of up to 0.3 eV, and an optical one of 0.75 eV. A zero can also be false where the real crystal has a lower symmetry."}, "notes": ["The calculation keeps the crystal's symmetry, so it could miss a gap that needs orbitals or charges to order, or atoms to pair."], "structure": {"cell": {"a": 12.812, "b": 3.863, "c": 23.328, "beta": 91.86}, "sites": [["Y", "4i", 0.0796, 0, 0.3921], ["Y", "4i", 0.0985, 0, 0.1159], ["Y", "4i", 0.1836, 0, 0.8226], ["Y", "4i", 0.2, 0, 0.6805], ["Y", "4i", 0.3582, 0, 0.4625], ["Y", "4i", 0.366, 0, 0.0368], ["Y", "4i", 0.4612, 0, 0.7478], ["P", "4i", 0.1953, 0, 0.2325], ["S", "2a", 0, 0, 0], ["S", "2c", 0, 0, 0.5], ["S", "4i", 0.2728, 0, 0.9291], ["S", "4i", 0.2797, 0, 0.5719], ["S", "4i", 0.4399, 0, 0.3563], ["S", "4i", 0.4576, 0, 0.1434]], "relaxed_in": "r²SCAN", "starting_structure": "a calculated one from the Alexandria database"}, "values": {"band_gap_eV": 0.0}, "ground_state": {"method": "r²SCAN", "program": "dft", "energy_above_hull_meV_per_atom": 54, "band_gap_eV": 0.0, "magnetic_order": "none"}, "run_times": {"this_property": ["HSE06 single point with band energies (26 atoms, 20 k-points, bands at 9 k-points): 45 s on 32 vCPUs (Intel Xeon)."]}}